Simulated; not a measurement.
{"formula": "C14H24N6Rb2", "space_group": "P-1", "property": "electric field gradients and quadrupole couplings", "method": {"name": "r²SCAN+rVV10", "program": "dft", "known_error": "In our tests on 74 crystals, 83 quadrupole couplings of various elements lay typically 10% from the measured ones, and within 25% four times in five, though small ones can be far off."}, "notes": ["The gradients are for atoms at rest. Vzz is the tensor's principal value of largest size. A coupling is the size of eQVzz/h, for the isotope's tabulated quadrupole moment Q (Stone, IAEA, INDC(NDS)-0833, 2021). A site's number counts its element's sites in the structure's order.", "Our tests had no ²H, and no ¹⁴N in a molecule. Where water or a CH₃, NH₃ or NH₄ group turns, a measured coupling is an average, and can be far smaller."], "caution": "The crystal's structure or ground state is in some doubt; see the notes after the results.", "values": {"sites": {"Rb": {"Vzz_1e21_V_per_m2": 4.03, "asymmetry": 0.54, "isotope": "87Rb", "quadrupole_coupling_size_MHz": 13.0, "highest_NQR_line_MHz": 6.81}, "C1": {"Vzz_1e21_V_per_m2": 2.96, "asymmetry": 0.44}, "C2": {"Vzz_1e21_V_per_m2": 2.29, "asymmetry": 0.18}, "C3": {"Vzz_1e21_V_per_m2": 0.34, "asymmetry": 0.39}, "C4": {"Vzz_1e21_V_per_m2": 2.16, "asymmetry": 0.21}, "C5": {"Vzz_1e21_V_per_m2": 1.73, "asymmetry": 0.66}, "C6": {"Vzz_1e21_V_per_m2": 1.45, "asymmetry": 0.59}, "C7": {"Vzz_1e21_V_per_m2": 2.93, "asymmetry": 0.29}, "N1": {"Vzz_1e21_V_per_m2": -9.12, "asymmetry": 0.22, "Vzz_axis": "along c", "isotope": "14N", "quadrupole_coupling_size_MHz": 4.51, "highest_NQR_line_MHz": 3.63}, "N2": {"Vzz_1e21_V_per_m2": -6.42, "asymmetry": 0.69, "Vzz_axis": "at 55° to its shortest bond (to C)", "isotope": "14N", "quadrupole_coupling_size_MHz": 3.17, "highest_NQR_line_MHz": 2.93}, "N3": {"Vzz_1e21_V_per_m2": -8.97, "asymmetry": 0.25, "Vzz_axis": "at 67° to the line to its nearest atom, an H", "isotope": "14N", "quadrupole_coupling_size_MHz": 4.43, "highest_NQR_line_MHz": 3.6}, "H1": {"Vzz_1e21_V_per_m2": 2.72, "asymmetry": 0.08, "isotope": "2H", "quadrupole_coupling_size_MHz": 0.188, "highest_NQR_line_MHz": 0.145}, "H2": {"Vzz_1e21_V_per_m2": 3.62, "asymmetry": 0.13, "isotope": "2H", "quadrupole_coupling_size_MHz": 0.25, "highest_NQR_line_MHz": 0.196}, "H3": {"Vzz_1e21_V_per_m2": 3.43, "asymmetry": 0.13, "isotope": "2H", "quadrupole_coupling_size_MHz": 0.237, "highest_NQR_line_MHz": 0.186}, "H4": {"Vzz_1e21_V_per_m2": 3.07, "asymmetry": 0.13, "isotope": "2H", "quadrupole_coupling_size_MHz": 0.212, "highest_NQR_line_MHz": 0.166}, "H5": {"Vzz_1e21_V_per_m2": 2.66, "asymmetry": 0.05, "isotope": "2H", "quadrupole_coupling_size_MHz": 0.184, "highest_NQR_line_MHz": 0.14}, "H6": {"Vzz_1e21_V_per_m2": 2.71, "asymmetry": 0.06, "isotope": "2H", "quadrupole_coupling_size_MHz": 0.187, "highest_NQR_line_MHz": 0.143}, "H7": {"Vzz_1e21_V_per_m2": 3.0, "asymmetry": 0.06, "isotope": "2H", "quadrupole_coupling_size_MHz": 0.207, "highest_NQR_line_MHz": 0.158}, "H8": {"Vzz_1e21_V_per_m2": 2.63, "asymmetry": 0.06, "isotope": "2H", "quadrupole_coupling_size_MHz": 0.182, "highest_NQR_line_MHz": 0.139}, "H9": {"Vzz_1e21_V_per_m2": 3.53, "asymmetry": 0.12, "isotope": "2H", "quadrupole_coupling_size_MHz": 0.244, "highest_NQR_line_MHz": 0.19}, "H10": {"Vzz_1e21_V_per_m2": 2.65, "asymmetry": 0.06, "isotope": "2H", "quadrupole_coupling_size_MHz": 0.183, "highest_NQR_line_MHz": 0.14}, "H11": {"Vzz_1e21_V_per_m2": 2.89, "asymmetry": 0.07, "isotope": "2H", "quadrupole_coupling_size_MHz": 0.2, "highest_NQR_line_MHz": 0.153}, "H12": {"Vzz_1e21_V_per_m2": 3.37, "asymmetry": 0.14, "isotope": "2H", "quadrupole_coupling_size_MHz": 0.233, "highest_NQR_line_MHz": 0.183}}}, "structure": {"cell": {"a": 6.09, "b": 7.524, "c": 9.383, "alpha": 97.3, "beta": 98.8, "gamma": 104.29}, "sites": [["Rb", "2i", 0.0435, 0.2368, 0.0239], ["C", "2i", 0.1657, 0.5042, 0.7341], ["C", "2i", 0.1897, 0.9862, 0.3473], ["C", "2i", 0.2515, 0.4164, 0.6242], ["C", "2i", 0.3951, 0.1124, 0.3034], ["C", "2i", 0.4406, 0.5975, 0.1852], ["C", "2i", 0.4556, 0.4863, 0.9253], ["C", "2i", 0.4624, 0.3705, 0.6694], ["N", "2i", 0.0323, -0.002, 0.7298], ["N", "2i", 0.2546, 0.544, 0.8768], ["N", "2i", 0.4112, 0.0558, 0.1503], ["H", "2i", 0.0077, 0.5463, 0.7024], ["H", "2i", 0.0639, 0.8803, 0.6813], ["H", "2i", 0.1603, 0.105, 0.7129], ["H", "2i", 0.1693, 0.3962, 0.5105], ["H", "2i", 0.2082, 0.018, 0.4668], ["H", "2i", 0.1926, 0.8409, 0.3212], ["H", "2i", 0.2786, 0.6296, 0.1509], ["H", "2i", 0.3813, 0.2559, 0.3169], ["H", "2i", 0.4709, 0.9404, 0.1432], ["H", "2i", 0.4485, 0.8848, 0.6191], ["H", "2i", 0.4516, 0.6858, 0.4115], ["H", "2i", 0.4661, 0.8418, 0.8771]], "relaxed_in": "r²SCAN+rVV10", "starting_structure": "a measured one from the Crystallography Open Database"}, "ground_state": {"method": "r²SCAN+rVV10", "program": "dft", "energy_above_hull_meV_per_atom": 134, "magnetic_order": "none"}, "notes_on_the_results": {"notes": ["By Löwdin's projections, N1's p orbital along the axis of Vzz holds 1.76 electrons, and the two across it 1.25 each on average; N2's p orbital along the axis of Vzz holds 1.58 electrons, and the two across it 1.24 each on average; N3's p orbital along the axis of Vzz holds 1.76 electrons, and the two across it 1.25 each on average. These counts move charge from anions to cations, so they compare only between sites with like neighbours, and to about 0.03 electron. In our tests such counts followed large changes of a gradient, but not always those of about 10%.", "The remaining notes are on the crystal's structure and ground state.", "Its volume ends 5% smaller than in the measured structure from which it began. The calculation leaves out thermal and zero-point expansion.", "At its size, the gap in r²SCAN+rVV10 is typically 20 to 40% too narrow, by our tests, and can be under half the real one."]}, "run_times": {"this_property": ["r²SCAN+rVV10 single point with electric field gradients (46 atoms, 112 k-points): 18 s on 16 vCPUs (AMD EPYC).", "r²SCAN+rVV10 single point (46 atoms, 112 k-points): 28 s on 16 vCPUs (AMD EPYC).", "Together these used 12 vCPU-minutes."]}}